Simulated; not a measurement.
{"formula": "Sr4IrZn3", "space_group": "Pmm2", "property": "optical response and colour of a metal", "method": {"name": "r²SCAN", "program": "dft", "known_error": "In our tests on 21 metals, its reflectance near 633 nm missed the measured one by 4 percentage points in the median, but by 19 to 28 in copper, TiN and AuAl₂, and in an earlier test by 38 in VN."}, "notes": ["The spectrum is that of independent particles, without local fields or spin–orbit coupling. The free electrons' damping isn't calculated, but taken as 0.1 eV. The transitions between bands are smeared by 0.1 eV, and their lifetimes, which would smooth peaks and dips, are left out.", "A reflectance is a flat surface's at normal incidence, and the colour is that of its mirror reflection in daylight. They and ε are means over polarisations. The film is free-standing and has that mean ε, and the sunlight is AM1.5G. The sphere is far smaller than the wavelength, and a value for a range is a mean over photon energy.", "The lowest plasmon is taken as the first energy at which ε₁ rises through zero with an ε₂ under 2, or under 5 if that zero is sharp. The strongest peak of energy loss can lie far higher."], "structure": {"cell": {"a": 4.448, "b": 4.578, "c": 11.604}, "sites": [["Sr", "1a", 0, 0, 0], ["Sr", "1b", 0, 0.5, 0.4606], ["Sr", "1c", 0.5, 0, 0.6924], ["Sr", "1d", 0.5, 0.5, 0.1982], ["Ir", "1a", 0, 0, 0.2829], ["Zn", "1b", 0, 0.5, 0.7848], ["Zn", "1c", 0.5, 0, 0.3838], ["Zn", "1d", 0.5, 0.5, 0.8947]], "relaxed_in": "r²SCAN", "starting_structure": "a calculated one from the Alexandria database"}, "values": {"unscreened_plasma_energy_of_free_electrons_eV": 3.12, "least_unscreened_plasma_energy_over_polarisations_eV": 1.66, "polarisation_of_plasmon_and_onset": "along a", "lowest_plasmon_eV": 6.88, "interband_onset_eV": null, "reflectance_percent": {"450 nm": 48, "550 nm": 53, "633 nm": 54, "650 nm": 55}, "permittivity_at_633_nm": {"ε1": -4.2, "ε2": 11}, "interband_ε2": {"0.5 eV": 65, "0.75 eV": 38, "1 eV": 31, "1.25 eV": 20, "1.5 eV": 13, "2 eV": 11, "3 eV": 6.4, "5 eV": 3.1}, "plasmonic_quality_−ε1/ε2_at_633_nm": 0.38, "colour_CIELAB": {"L*": 78, "a*": 0, "b*": 4, "C*": 4}, "sunlight_absorbed_by_an_opaque_piece_percent": 40, "daylight_through_a_10_nm_film_percent": 40, "width_of_hyperbolic_range_eV": 0.0, "absorption_of_a_small_sphere_in_water_um2_per_um3": {"400 to 700 nm": 30, "700 to 1350 nm": 7.8}, "mean_interband_ε2_from_800_to_2500_nm": 30}, "ground_state": {"method": "r²SCAN", "program": "dft", "energy_above_hull_meV_per_atom": 27, "magnetic_order": "none"}, "notes_on_the_results": {"notes": ["The free electrons' plasma energy is 3.12 eV (4.3 along a, 2.8 along b and 1.7 along c). The plasmon is given for light polarised along a, where the crystal conducts best. With the transitions between bands, the lowest plasmon lies at 6.88 eV, where that polarisation's ε₁ rises through zero and ε₂, with the free electrons' part, is 1.6. By axis, the lowest plasmons are: 6.88 eV along a, none under 8 eV (a zero at 4.40 eV is too damped) along b and none under 8 eV (a zero at 0.14 eV is too damped) along c.", "For light polarised along a, the ε₂ of the transitions between bands is already over 1 at 0.3 eV, the lowest energy that is looked at, so no onset is given. A clear window, in which it stays under 1 just above the plasmon, is looked for only where the plasmon lies under 5 eV.", "At 633 nm, by axis, ε is −10 + 9.2i along a, −0.22 + 10i along b and −2.2 + 14i along c. Depending on the polarisation, it reflects 70% along a, 43% along b and 51% along c, a contrast of 27 points.", "Between 0.5 and 5 eV, a small sphere of it in water absorbs with its most prominent peak at 4.08 eV, where its cross-section for each volume is 112 μm² per μm³ and ε is −2.5 + 2.1i for the polarisation that absorbs most. The sphere's plasmon needs ε₁ near −3.5 and a small ε₂.", "From 4.41 eV to 5.62 eV, ε₁ is negative for one polarisation and positive for another, and that is the widest of several such stretches. But to count as hyperbolic it has to be larger in size than ε₂ in both, and no such range is 0.05 eV wide. Within that stretch it comes nearest at 5.13 eV, where ε is −0.60 + 2.3i along a, 1.2 + 3.5i along b and −1.3 + 3.8i along c."]}, "run_times": {"this_property": ["r²SCAN single point with independent-particle optics (8 atoms, 240 k-points, 60-point k-mesh for the optics, 138 bands, k·p interpolation between the k-points): 2.1 min on 4 vCPUs (AMD EPYC)."]}}